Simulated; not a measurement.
{"formula": "TmFe2O4", "space_group": "C2/m", "property": "magnetic ordering temperature, exchange couplings and magnons", "method": {"name": "r²SCAN linear response, with a classical Monte Carlo", "program": "Our DFT code and UppASD 6.0.2", "known_error": "For each of ten metals of 3d elements in our tests, it gave too high an ordering temperature, by a factor of up to two, and for SrFeO₃ by four."}, "notes": ["These values belong to the calculated collinear order, which may well not be the real one, and another order would have others.", "The spins are turned slightly, with all the electrons free to relax, and the energy is mapped on E = −Σ J e·e over pairs of unit vectors, so a positive J favours parallel spins.", "The response is on a k-mesh of 588 points, with 152 empty bands and a smearing of 0.1 eV.", "The response leaves out the U with which the crystal was relaxed.", "The model leaves out anisotropy, which can hold a collinear order against a small gain.", "The Curie–Weiss temperature is much rougher than an ordering temperature, and can have the wrong sign where couplings compete.", "A coupling's neighbours are the number of such pairs that an atom of its first site has, on average.", "An element's sites are numbered as they come in the structure.", "The remaining notes are on the crystal's structure and ground state.", "Tm is calculated as trivalent, with its 4f electrons held in the core, so their moment and levels are left out. Its PAW file is pslibrary's, regenerated with an added f projector that was set by agreement with VASP.", "r²SCAN+U can choose the wrong magnetic order, or give one to a crystal that really has none.", "With a U, an order of the d orbitals can distort a crystal far more than it really does."], "caution": "Some of these results are doubtful; see the notes after them.", "values": {"neel_temperature_without_4f_moments_K": null, "mean_field_temperature_without_4f_moments_K": null, "curie_weiss_temperature_without_4f_moments_K": -22, "model_keeps_the_order": false, "magnon_bandwidth_meV": null, "mean_spins_with_what_they_induce_μB": {"Fe": 4.36}, "chief_couplings": [{"pair": "Fe–Fe", "distance_Å": 3.08, "neighbours": 2, "spins": "parallel", "J_meV": 36.3}, {"pair": "Fe–Fe", "distance_Å": 3.11, "neighbours": 1, "spins": "opposed", "J_meV": 9.7}, {"pair": "Fe–Fe", "distance_Å": 3.46, "neighbours": 6, "spins": "67% opposed", "J_meV": -12.6}, {"pair": "Fe–Fe", "distance_Å": 4.61, "neighbours": 1, "spins": "opposed", "J_meV": -2.0}, {"pair": "Fe–Fe", "distance_Å": 5.78, "neighbours": 2, "spins": "parallel", "J_meV": -3.2}, {"pair": "Fe–Fe", "distance_Å": 6.0, "neighbours": 4, "spins": "opposed", "J_meV": 1.1}, {"pair": "Fe–Fe", "distance_Å": 6.0, "neighbours": 2, "spins": "parallel", "J_meV": -0.2}, {"pair": "Fe–Fe", "distance_Å": 6.28, "neighbours": 1, "spins": "parallel", "J_meV": -0.45}, {"pair": "Fe–Fe", "distance_Å": 6.28, "neighbours": 2, "spins": "opposed", "J_meV": -0.26}]}, "structure": {"cell": {"a": 5.997, "b": 3.463, "c": 8.525, "beta": 103.19}, "sites": [["Tm", "2a", 0, 0, 0], ["Fe", "4i", 0.2152, 0, 0.6416], ["O", "4i", 0.129, 0, 0.3843], ["O", "4i", 0.2938, 0, 0.8776]], "relaxed_in": "r²SCAN+U (U = 2.5 eV on Fe)", "starting_structure": "a calculated one from the Materials Project"}, "measured": ["The measured Curie temperature of its Fe atoms is about 240 K, by magnetisation measurements, on a polycrystal (Kim and Lee, Journal of Magnetics, 2010)."], "ground_state": {"method": "r²SCAN+U", "program": "our DFT code", "energy_above_hull_meV_per_atom": 56, "magnetic_order_without_4f_moments": "antiferromagnetic"}, "notes_on_the_results": {"notes": ["An oxide or a halide without a gap is often a false metal, whose couplings can be far from the real crystal's.", "In this calculation it is a metal. The moment on O1 (0.14 μB) counts as induced, and not as a spin. The 4f spins of Tm are left out, since those electrons are held in the core. So these results are for the other spins alone. In the real crystal the 4f spins couple to those, which can change the order, its temperature and its magnons, most where the other spins' own couplings are weak.", "All of one atom's couplings add up to: Fe +88.6 meV. In such a sum each counts as positive where it favours this order. The model fades them out between 7 and 14 Å, and each sum is of the faded ones, though the chief couplings are given whole. In the model, parallel spins lie 47 meV per spin above this order, with the structure held.", "Cooled in UppASD, the model ends in a spiral or canted state, 3.1 meV per spin below this order. That gain is 6.6% of the cooled state's energy. In that state the Fe–Fe pairs at 3.08 Å that are parallel in this order have a mean cosine of +0.84, and the Fe–Fe pairs at 3.46 Å that are parallel in this order have a mean cosine of +0.42.", "In a classical Monte Carlo (UppASD) the cooled state orders at 135 K, against 366 K in mean field. Since that state isn't the collinear order that was calculated, neither of its temperatures is given as a value. Couplings from small turns may not hold so far from the calculated order, so they suggest only that turning some spins would lower it. In one direction its order has next to no stiffness, since its layers or chains are hardly coupled or since couplings cancel, and a lone layer or chain of such spins never quite orders. So the Monte Carlo's figure is only an estimate: the temperature at which the order spreads across the finite sample that was simulated, or across one of its layers. Whether and where the real crystal orders would depend on its anisotropy and on quantum fluctuations, which are left out.", "The remaining notes are on the crystal's structure and ground state.", "The crystal's structure is within 0.1 Å of space group R-3m.", "The crystal's relaxation began in space group R-3m with 7 atoms in the primitive cell, and didn't keep that symmetry.", "Another structure of this formula, one built by analogy with a form of YFe₂O₄, in space group C2/m, lies 30 meV per atom below the crystal.", "The lowest calculated mixture of competing phases rests on the fitted energy of Fe, with which that metal's compounds are usually off by 0.1 eV for each of its atoms, and seldom by over 0.3. Alloys and other metal-rich compounds of Fe are left out in r²SCAN+U, and one of them might lower the mixture.", "The crystal comes out as a metal with its U, which suits insulators: a U favours moments, and an order of charges or orbitals that would open a gap can be missed."]}, "run_times": {"this_property": ["Our DFT code, r²SCAN single point (14 atoms, 96 k-points, spin-polarised, light settings): 53 s on 4 vCPUs (AMD EPYC).", "Our DFT code, r²SCAN single point with exchange couplings (14 atoms, 588 k-points, spin-polarised): 84 min on 16 vCPUs (AMD EPYC).", "UppASD, classical Heisenberg Monte Carlo temperature scan with the model's ground state (4 spins and 534 couplings per cell, supercells of some thousands of spins): 40 s on 16 vCPUs (AMD EPYC).", "Together these used 23 vCPU-hours."]}}